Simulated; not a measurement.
{"formula": "La3CuO2Se3", "space_group": "Pnma", "property": "refractive index and optical absorption", "method": {"name": "r²SCAN by independent particles, moved to HSE06's gap, without excitons, local fields, phonons or spin–orbit coupling", "program": "dft", "known_error": "In our tests on 54 crystals with direct gaps over 1.2 eV, it missed the refractive index measured below the gap by 3% on average, while Abbe numbers were about a quarter too high, and absorption near the edge was often only half the measured."}, "notes": ["r²SCAN misplaces the f levels of La, so the transitions from or to them are unreliable.", "The onsets share the error of HSE06's gap. In our tests on 80 compounds of Cu or Ag, HSE06 missed the measured gap by 0.35 eV on average, and was usually too narrow.", "The remaining notes are on the crystal's structure and ground state.", "r²SCAN puts Cu's and Ag's filled d levels too high, so such a compound's gap is typically 0.6 to 1.1 eV too narrow, and can close."], "structure": {"cell": {"a": 14.538, "b": 4.044, "c": 12.858}, "sites": [["La", "4c", 0.0755, 0.25, 0.0944], ["La", "4c", 0.2962, 0.25, 0.3928], ["La", "4c", 0.3599, 0.25, 0.094], ["Cu", "4c", 0.4123, 0.25, 0.8255], ["O", "4c", 0.2239, 0.25, 0.9914], ["O", "4c", 0.4282, 0.25, 0.4942], ["Se", "4c", 0.0564, 0.25, 0.7671], ["Se", "4c", 0.0872, 0.25, 0.431], ["Se", "4c", 0.2806, 0.25, 0.707]], "relaxed_in": "r²SCAN", "starting_structure": "a guess, made by putting other elements into another crystal's structure, and relaxing or resizing it with learned potentials"}, "values": {"refractive_index_at_long_wavelengths": 2.67, "electronic_permittivity": 7.15, "refractive_index_at_589_nm": 3.18, "refractive_index_at_589_nm_by_polarisation": {"along a": 3.09, "along b": 3.37, "along c": 3.07}, "birefringence_at_long_wavelengths": 0.04, "birefringence_at_589_nm": 0.293, "abbe_number": null, "onset_of_direct_absorption_at_1_per_μm_eV": 1.92, "onset_above_band_gap_eV": 0.39, "onset_of_direct_absorption_at_10_per_μm_eV": 2.95, "direct_absorption_at_589_nm_per_μm": 4.1, "efficiency_of_an_ideal_solar_cell_0.5_μm_thick_by_direct_absorption_percent": 20.6}, "ground_state": {"method": "r²SCAN", "program": "dft", "energy_above_hull_meV_per_atom": 0, "magnetic_order": "none"}, "notes_on_the_results": {"notes": ["Every transition is moved up by 0.49 eV, which makes the least direct gap 1.53 eV, as in HSE06. That is also its band gap.", "The transition across r²SCAN's least direct gap, at Γ, is forbidden or nearly so: its Kane energy 2|p|²/m is under 0.01 eV. The first transition at that point whose mean Kane energy is 1 eV or more lies 1.55 eV higher.", "Direct absorption that is under 1 per μm, but can still matter in a thick piece, begins at the least direct gap of 1.53 eV.", "Some polarisation reaches 1 per μm at 1.82 eV, and at 2.04 eV all of them do, a spread of 0.23 eV. By axis, it is first reached at 1.82 eV along a, 2.04 eV along b and 1.93 eV along c.", "Up to 9 eV, the mean ε₂, smoothed by 0.1 eV, has peaks of 2.1 at 2.4 eV and 8.3 at 6.7 eV.", "Light of 589 nm lies above the direct gap, so the index there is the real part of a complex one, which we haven't tested and which can change fast with the wavelength. The mean index doesn't rise from 656 nm to 486, where it is 2.97 and 2.90, so it has no Abbe number.", "Sunlight (AM1.5G) offers 28.0 mA/cm² above the band gap of 1.53 eV, of which a film 500 nm thick on a mirror, with no reflection at its front, absorbs 18.3. With only the radiative loss of a perfect absorber with that gap, a film's efficiency would be 20.6%."]}, "run_times": {"this_property": ["HSE06 single point with band energies (36 atoms, 12 k-points, bands at 2 k-points): 74 s on 32 vCPUs (Intel Xeon).", "r²SCAN single point with independent-particle optics (36 atoms, 24 k-points, 511 bands, k·p interpolation between the k-points): 6.7 min on 4 vCPUs (AMD EPYC).", "r²SCAN single point with independent-particle optics (36 atoms, 24 k-points, 1 k-point for the optics, 195 empty bands): 44 s on 16 vCPUs (AMD EPYC).", "Together these used 78 vCPU-minutes."]}}